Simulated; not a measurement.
{"material": "an amorphous solid of 80.5% In₂O₃, 16.5% SnO₂, 3.1% ZnO by moles", "nominal_atomic_percent": {"In": 35.14, "O": 60.58, "Sn": 3.6, "Zn": 0.67}, "how_its_cells_were_made": "The learned potential PET-MAD-S 1.6 cooled 6 melts of about 101 atoms (starting temperature 3200 to 3500 K) at 70 to 670 K/ps, with its pressure corrected to DFT's, to 45% of their starting temperature, and then to 300 K in a few ps. VASP, in r²SCAN+rVV10 without spin, then relaxed each glass's atoms and volume at 0 K. Springs kept the hot anions from pairing. So fast a quench leaves more disorder than a real glass has, and the composition may really crystallise or unmix.", "cell": "Number 6 of 6. One cell's values scatter about the glass's.", "atoms_in_the_cell": {"In": 34, "O": 60, "Sn": 4, "Zn": 1}, "structure": {"method": "A learned potential's quench, last relaxed in r²SCAN+rVV10 by our DFT code.", "cubic_cell_side_angstrom": 10.983, "positions_angstrom": {"In": [[2.21, 8.91, 9.12], [4.36, 7.56, 6.73], [7.07, 9.16, 0.61], [7.61, 0.97, 9.73], [6.34, 1.69, 1.56], [2.63, 7.92, 3.47], [5.0, 3.49, 10.16], [2.85, 2.46, 2.85], [7.91, 4.61, 1.32], [6.02, 4.78, 6.88], [10.08, 3.63, 9.99], [8.08, 4.33, 4.25], [6.64, 10.46, 6.52], [8.61, 10.03, 3.46], [8.39, 7.6, 6.26], [0.95, 7.89, 6.53], [9.56, 1.65, 1.74], [0.24, 0.38, 8.18], [4.53, 5.13, 2.04], [7.5, 6.01, 9.31], [0.83, 10.56, 3.18], [8.59, 2.46, 6.84], [10.54, 6.83, 9.88], [10.59, 5.01, 6.75], [10.79, 9.67, 0.39], [0.25, 2.2, 4.98], [2.42, 2.75, 7.74], [6.24, 7.18, 4.05], [1.53, 1.85, 10.86], [3.03, 4.88, 5.33], [8.89, 9.26, 8.87], [3.4, 10.44, 0.61], [10.18, 7.13, 3.41], [5.11, 2.28, 5.17]], "O": [[4.19, 5.54, 10.85], [4.74, 0.45, 6.1], [0.3, 9.22, 8.02], [2.5, 6.9, 5.47], [3.16, 6.9, 8.7], [3.97, 9.48, 4.33], [4.39, 6.96, 2.92], [2.67, 4.23, 1.58], [5.76, 1.59, 10.51], [5.35, 10.54, 1.35], [0.32, 0.49, 1.23], [1.34, 9.38, 4.94], [8.54, 2.48, 10.9], [4.04, 8.98, 10.25], [2.11, 1.0, 4.31], [3.0, 3.4, 9.6], [10.4, 6.8, 5.56], [6.89, 3.17, 5.65], [6.65, 8.81, 2.69], [10.31, 9.1, 2.54], [8.5, 9.57, 6.86], [3.14, 1.48, 1.08], [6.44, 4.25, 8.85], [6.54, 7.17, 10.91], [9.27, 4.04, 8.09], [0.61, 6.26, 8.07], [1.03, 3.41, 3.47], [2.26, 9.48, 2.08], [1.13, 6.53, 2.83], [7.04, 9.93, 9.66], [1.38, 3.84, 6.26], [7.67, 5.71, 5.88], [8.93, 5.35, 10.66], [6.85, 5.48, 2.98], [8.45, 7.99, 4.2], [9.17, 8.42, 10.87], [7.27, 1.14, 7.68], [8.92, 7.16, 8.35], [0.97, 8.15, 10.63], [5.83, 6.86, 8.2], [8.0, 2.87, 2.61], [5.01, 1.37, 3.25], [9.74, 0.03, 9.66], [8.01, 0.1, 1.57], [10.26, 1.27, 6.58], [0.67, 5.25, 10.77], [4.93, 5.93, 5.55], [0.59, 2.36, 9.06], [1.9, 10.85, 10.0], [10.09, 0.76, 3.69], [2.03, 0.82, 7.1], [9.68, 3.65, 5.34], [5.88, 3.8, 1.09], [7.03, 10.95, 4.48], [0.01, 3.06, 0.91], [3.06, 9.14, 7.14], [9.71, 5.24, 2.52], [4.1, 3.79, 3.91], [4.15, 3.5, 6.7], [6.11, 8.44, 5.85]], "Sn": [[5.45, 10.33, 3.35], [4.78, 7.19, 9.92], [0.73, 4.74, 1.9], [2.89, 10.6, 5.73]], "Zn": [[2.39, 5.36, 9.88]]}}, "density": {"method": "The volume that VASP's r²SCAN+rVV10 gave after the learned potential's quench.", "known_error": "It was 4% from the measured density (root mean square) in 45 oxide glasses and dense films.", "g_per_cm3": 6.77}, "thermal_conductivity": {"method": "Calculated by the harmonic theory of Allen and Feldman, in r²SCAN+rVV10 without spin, by our plane-wave PAW DFT code. That relaxed the cell's atoms again at its volume, to 0.003 eV/Å, and found its force constants by perturbation theory, at 500 eV and Γ. They were interpolated to 4×4×4 wavevectors, with the long-ranged forces of the Born charges. A mode's diffusivity sums its couplings to the others by the heat flux, and we gave that sum's delta function a Gaussian's standard deviation of 1 meV, which is four spacings of the lower half of the modes. The modes have Bose–Einstein statistics, and the structure is frozen at every temperature. Anharmonicity, the long free paths of sound waves, any electrons' heat and a film's interfaces are left out.", "known_error": "It usually reads low, and it failed its check on films. For about 55 bulk oxide glasses at room temperature, it gave a median 0.8 of the measured value, and 0.65 to 1.1 for eight in ten. About a quarter of those were measured as diffusivities, which we multiplied by our own heat capacities. For 19 oxide and nitride films the median was 0.8 too, but that range was 0.5 to 1.6, and it predicted the changes between one laboratory's films no better than assuming none. In–Zn and In–Ga–Zn oxides read 0.45 to 0.75, and no oxide of Hf or Zr could be checked. Other temperatures are nearly unchecked, and the cold values can be much lower still, as Si₃N₄'s was at 100 K.", "at_300_k_w_per_m_k": 0.785, "along_x_y_and_z_at_300_k_w_per_m_k": [0.77, 0.823, 0.761], "by_temperature_w_per_m_k": {"100 K": 0.44, "150 K": 0.577, "200 K": 0.673, "250 K": 0.739, "300 K": 0.785, "400 K": 0.839, "500 K": 0.868, "600 K": 0.885}}, "dielectric_response": {"method": "Perturbation theory in r²SCAN+rVV10 by our DFT code, on a shifted 2×2×2 mesh, with the ions' part from the harmonic modes at Γ. One soft mode can dominate that part in a cell.", "known_error": "These weren't themselves checked against measurements. In 356 oxide cells both constants were a median 2% above those of a method in VASP, whose static constant erred by about 25% against measured oxides. That one was 1.6 to 1.8 times too high for five of nine films with much La or Zr, and only 0.4 to 0.6 of the four highest measured constants, those of Nb₂O₅, SrTa₂O₆, LaLuO₃ and a bismuth borate.", "electronic_dielectric_constant": 4.44, "static_dielectric_constant": 16.3, "mean_born_charges_e": {"In": 3.25, "O": -2.14, "Sn": 3.92, "Zn": 2.25}}, "notes_on_the_results": {"remarks": ["1 of the 6 melts showed Bragg peaks at first, and ended amorphous only when cooled again, faster."]}, "run_times": ["r²SCAN+rVV10 relaxation, perturbation theory with a field and Allen–Feldman sums in our DFT code (99 atoms): 791 s on 16 vCPUs (AMD EPYC)."]}